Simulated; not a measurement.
{"material": "amorphous SiO₂/largely crystalline HfO₂ with an oxide layer of 50% Ca and 50% Y", "family": "dipole layers between amorphous silica and largely crystalline hafnia", "design": {"dopant": "Ca", "codopant": "Y", "share": 50}, "added_cations_1e14_per_cm2": {"Ca": 3.63, "Y": 3.63}, "method": "Learned potentials made this structure. NEP89 quenched the two films, and PET-MAD relaxed them, and then, with every mass set to 25 u, melted the middle of the stack at 5000 K, held it at 3200 K for 4.5 ps, cooled it to 1400 K in 9 ps and then to 100 K, and relaxed it. r²SCAN at 500 eV (PAW, Γ point, dipole correction) then relaxed it for up to 12 steps, towards 0.12 eV/Å. Atoms tagged 0 stayed where the potentials put them, and those tagged 2 moved as one body. The undoped stacks' and crystalline oxides' values were calculated beforehand in the DFT code, with the same PAW files. A threshold shift is the vacuum step of a blank, which is the same stack with a layer of HfO₂, less this stack's.", "check_against_measurements": "This method missed its check: for six elements, differences between mean shifts were 0.32 V off, where 0.25 was allowed and predicting no change gives 0.44. That supports a large change's direction, and not its size. The other quantities are unchecked. No measured shift was compared for Ca. Measured with Y alone, in other stacks: −0.14 V for 0.1 nm of its oxide, and −0.22 V for 0.7 nm (Zheng et al., IEEE Transactions on Electron Devices, 2022).", "limits": "There is no silicon channel, gate metal or fixed charge, and the layer was put at the interface by hand. The potentials have no explicit long-range electrostatics. PET-MAD's energies favour large dipoles more than r²SCAN's do, so it probably exaggerates differences between layers. The slab's free faces can set its gap. The melt's height is fixed by an assumed volume for each oxide, which the added thickness mostly repeats.", "note": "This is one small glass. Its step scatters from glass to glass by 0.6 to 1.2 V, depending on the layer, so only the mean of many is a prediction. A state's shares are as the DFT code divides it among the atoms, and another division would give other shares.", "zero_of_the_shifts": "The blank only adds HfO₂ to HfO₂, which should shift nothing, yet its vacuum step lies 0.26 ± 0.05 V from that of the stack with no layer, for an unknown cause. So the zero of these shifts is unsure by about that much, and those from the blank were mostly more negative than the measured ones.", "threshold_shift_of_all_cells_V": {"mean": -0.735, "standard_error": 0.08, "cells": 128, "mean_from_the_stack_with_no_layer": -0.47}, "r2SCAN": {"vacuum_step_hafnia_less_silica_eV": 0.581, "slab_gap_eV": 2.841, "highest_filled_state_shares": {"Si": 0.0, "O": 0.94, "Hf": 0.03, "Ca": 0.03, "Y": 0.0}, "lowest_empty_state_shares": {"Si": 0.39, "O": 0.59, "Hf": 0.0, "Ca": 0.01, "Y": 0.01}, "threshold_shift_V": -2.603, "largest_force_left_eV_per_angstrom": 0.099, "dopants": {"Ca": {"effective_coordination_number": 4.32, "oxygen_bond_angstrom": 2.311, "share_of_its_oxygens_on_Si": 0.67, "share_of_its_oxygens_on_Hf": 0.4}, "Y": {"effective_coordination_number": 5.66, "oxygen_bond_angstrom": 2.264, "share_of_its_oxygens_on_Si": 0.42, "share_of_its_oxygens_on_Hf": 0.62}}, "Si_O_Si_bridges": 40, "oxygens_on_one_Si": 15, "O_O_bonds": 0}, "structure_from_the_learned_potentials": {"cell_angstrom": [10.5, 10.5, 29.0], "elements": "Si O O Si O O Si O O O O O O O O O O O Si Si O Si O O O O Si Si O O Si O O Si Si O Si O Si Si O O O O Si Si O O O O O O O Si Si O O O Si Si Si O O Si O O O Si O O O Si O Hf Hf O Hf O O O Hf O O Hf O O O O O O Hf Hf Hf O O O O Hf O Hf Hf O O Hf Hf O O Hf O Hf Hf O Hf O Hf O Hf O O O O O Hf O O Hf O O O Hf O O O O O O O O O O O Hf O Hf O Ca O O Y Ca O O Ca Y O O O Ca Y O O Y", "tags": "110110010111001001101111011001000100010100000111100100100011011010001010111222122112212221121211222211121221122221121111221122121121211221221112111111111111111111", "positions_angstrom": [[3.913, 9.829, 11.486], [3.445, 6.646, 9.881], [6.627, 9.704, 5.472], [0.767, 1.105, 14.808], [5.913, 5.762, 12.05], [6.718, 4.893, 7.666], [4.509, 2.993, 8.379], [5.876, 2.937, 9.248], [7.6, 8.615, 7.764], [0.429, 0.742, 13.101], [2.028, 6.229, 12.187], [7.055, 9.93, 10.091], [5.556, 5.339, 5.329], [1.045, 4.351, 5.99], [4.026, 9.721, 9.883], [8.348, 3.036, 8.33], [1.243, 9.675, 5.603], [7.514, 4.729, 10.254], [4.899, 5.393, 16.167], [0.204, 8.68, 6.38], [3.486, 8.308, 11.926], [6.91, 0.021, 11.631], [2.684, 0.312, 11.859], [2.166, 8.536, 17.589], [4.457, 6.346, 7.449], [7.807, 9.789, 12.746], [2.522, 7.239, 11.074], [7.862, 9.688, 6.549], [9.864, 2.401, 6.292], [0.198, 4.656, 10.324], [4.021, 10.445, 8.489], [7.293, 3.114, 5.881], [2.915, 6.08, 5.356], [0.747, 3.303, 9.878], [3.371, 5.82, 8.511], [4.822, 3.277, 6.8], [7.117, 3.914, 8.91], [9.205, 8.419, 9.908], [1.555, 5.878, 6.245], [10.107, 3.859, 14.639], [3.652, 4.265, 8.929], [3.831, 10.454, 5.368], [1.917, 5.953, 7.827], [3.85, 1.557, 8.578], [6.113, 4.17, 6.327], [1.136, 0.697, 11.637], [0.303, 5.333, 14.426], [8.431, 6.368, 12.129], [7.316, 1.578, 11.753], [1.891, 1.73, 6.221], [5.171, 9.845, 7.507], [1.147, 2.213, 10.93], [8.015, 0.734, 7.038], [0.844, 2.901, 6.726], [7.162, 6.147, 11.127], [9.223, 9.119, 5.871], [2.683, 10.059, 7.653], [0.941, 3.118, 8.339], [0.198, 8.927, 9.617], [7.664, 8.592, 9.41], [2.395, 0.167, 6.167], [1.248, 7.931, 10.332], [5.307, 10.304, 12.065], [8.362, 2.306, 6.859], [0.43, 10.337, 10.441], [4.749, 7.971, 5.45], [0.517, 7.113, 5.988], [4.431, 6.442, 5.834], [6.9, 7.293, 10.005], [0.293, 8.938, 7.987], [9.862, 0.635, 15.472], [5.069, 9.499, 5.908], [5.144, 5.673, 17.817], [6.374, 1.959, 19.485], [5.965, 2.049, 16.117], [3.672, 9.068, 21.852], [4.79, 7.32, 22.14], [6.155, 0.317, 23.613], [2.247, 7.404, 19.843], [3.671, 5.574, 21.852], [4.787, 0.319, 22.138], [3.649, 6.43, 15.933], [7.559, 0.299, 19.208], [7.453, 9.062, 23.241], [3.672, 2.071, 21.85], [10.192, 7.326, 19.943], [8.923, 5.566, 21.852], [6.199, 2.063, 21.654], [8.597, 0.313, 23.663], [2.148, 0.205, 19.292], [8.784, 0.303, 17.469], [2.205, 9.067, 23.245], [0.993, 5.732, 19.575], [3.348, 3.821, 23.664], [5.995, 5.478, 15.025], [7.39, 0.312, 15.847], [8.597, 3.811, 23.662], [4.787, 3.822, 22.138], [8.602, 7.315, 23.669], [7.45, 2.062, 23.239], [3.798, 3.676, 18.267], [9.305, 7.426, 16.066], [9.328, 3.621, 13.186], [2.202, 2.069, 23.24], [3.59, 7.262, 18.332], [0.906, 3.82, 23.614], [8.924, 9.062, 21.851], [0.981, 9.078, 19.463], [4.86, 3.857, 19.953], [10.041, 7.314, 22.144], [10.037, 3.814, 22.139], [0.953, 9.058, 21.661], [7.452, 5.564, 23.241], [10.278, 0.228, 20.136], [6.29, 9.102, 19.478], [3.354, 7.322, 23.671], [0.854, 1.836, 19.524], [7.492, 7.427, 19.711], [7.385, 2.239, 17.537], [5.169, 0.27, 20.086], [6.201, 9.061, 21.657], [6.16, 7.315, 23.614], [6.044, 9.315, 16.13], [7.426, 3.783, 19.678], [6.156, 3.818, 23.612], [2.202, 5.57, 23.244], [10.434, 5.812, 17.886], [0.949, 2.063, 21.656], [9.996, 1.8, 18.055], [8.92, 7.37, 18.027], [6.2, 5.565, 21.656], [4.96, 7.308, 19.924], [0.95, 5.563, 21.658], [0.076, 3.837, 19.903], [2.245, 2.525, 18.202], [3.348, 0.321, 23.663], [8.922, 2.062, 21.848], [4.824, 0.401, 15.854], [0.911, 7.314, 23.619], [0.906, 0.319, 23.614], [4.843, 8.942, 17.833], [6.504, 5.623, 19.489], [6.677, 2.445, 14.362], [10.038, 0.314, 22.139], [9.998, 9.26, 18.035], [6.939, 3.631, 12.557], [4.538, 3.766, 16.303], [9.079, 3.841, 15.833], [8.998, 3.866, 17.99], [0.974, 6.79, 16.073], [0.809, 2.738, 14.758], [4.888, 1.914, 18.051], [4.614, 6.815, 13.608], [3.121, 0.215, 17.323], [6.066, 8.13, 14.652], [2.61, 5.359, 18.388], [2.031, 0.435, 15.454], [7.864, 6.696, 14.609], [10.413, 5.513, 12.29], [7.756, 5.698, 17.893], [7.42, 8.872, 17.578], [8.34, 1.041, 13.869]]}, "structure_after_r2SCAN": {"cell_angstrom": [10.5, 10.5, 29.0], "elements": "Si O O Si O O Si O O O O O O O O O O O Si Si O Si O O O O Si Si O O Si O O Si Si O Si O Si Si O O O O Si Si O O O O O O O Si Si O O O Si Si Si O O Si O O O Si O O O Si O Hf Hf O Hf O O O Hf O O Hf O O O O O O Hf Hf Hf O O O O Hf O Hf Hf O O Hf Hf O O Hf O Hf Hf O Hf O Hf O Hf O O O O O Hf O O Hf O O O Hf O O O O O O O O O O O Hf O Hf O Ca O O Y Ca O O Ca Y O O O Ca Y O O Y", "tags": "110110010111001001101111011001000100010100000111100100100011011010001010111222122112212221121211222211121221122221121111221122121121211221221112111111111111111111", "positions_angstrom": [[3.828, 9.87, 11.454], [3.396, 6.682, 9.859], [6.627, 9.704, 5.472], [0.619, 0.939, 14.674], [5.779, 5.688, 11.881], [6.718, 4.893, 7.666], [4.509, 2.993, 8.379], [5.876, 2.94, 9.237], [7.6, 8.615, 7.764], [0.301, 0.618, 12.968], [2.006, 6.222, 12.15], [6.903, 9.939, 9.97], [5.556, 5.339, 5.329], [1.045, 4.351, 5.99], [3.965, 9.688, 9.858], [8.348, 3.036, 8.33], [1.243, 9.675, 5.603], [7.534, 4.744, 10.218], [4.629, 5.095, 15.884], [0.204, 8.68, 6.38], [3.372, 8.36, 11.902], [6.807, 0.048, 11.501], [2.617, 0.396, 11.76], [1.959, 8.292, 17.316], [4.457, 6.346, 7.449], [7.702, 9.757, 12.563], [2.454, 7.264, 11.045], [7.862, 9.688, 6.549], [9.864, 2.401, 6.292], [0.159, 4.754, 10.226], [4.021, 10.445, 8.489], [7.293, 3.114, 5.881], [2.915, 6.08, 5.356], [0.642, 3.354, 9.856], [3.371, 5.82, 8.511], [4.822, 3.277, 6.8], [7.117, 3.914, 8.91], [9.137, 8.485, 9.91], [1.555, 5.878, 6.245], [9.997, 3.736, 14.411], [3.652, 4.265, 8.929], [3.831, 10.454, 5.368], [1.917, 5.953, 7.827], [3.85, 1.557, 8.578], [6.113, 4.17, 6.327], [1.055, 0.725, 11.548], [0.26, 5.179, 14.277], [8.299, 6.371, 12.117], [7.263, 1.584, 11.582], [1.891, 1.73, 6.221], [5.171, 9.845, 7.507], [1.0, 2.266, 10.923], [8.015, 0.734, 7.038], [0.844, 2.901, 6.726], [7.076, 6.134, 11.078], [9.223, 9.119, 5.871], [2.683, 10.059, 7.653], [0.941, 3.118, 8.339], [0.138, 8.944, 9.603], [7.599, 8.601, 9.398], [2.395, 0.167, 6.167], [1.146, 7.922, 10.342], [5.217, 10.392, 11.992], [8.362, 2.306, 6.859], [0.413, 10.385, 10.312], [4.749, 7.971, 5.45], [0.517, 7.113, 5.988], [4.431, 6.442, 5.834], [6.851, 7.286, 9.957], [0.293, 8.938, 7.987], [9.722, 0.416, 15.301], [5.069, 9.499, 5.908], [4.906, 5.372, 17.514], [6.131, 1.716, 19.2], [5.728, 1.791, 15.855], [3.404, 8.791, 21.543], [4.522, 7.043, 21.832], [5.886, 0.04, 23.304], [2.006, 7.13, 19.544], [3.403, 5.296, 21.543], [4.519, 0.042, 21.829], [3.417, 6.175, 15.665], [7.309, 0.053, 18.928], [7.185, 8.785, 22.932], [3.404, 1.794, 21.541], [9.943, 7.056, 19.641], [8.654, 5.289, 21.544], [5.931, 1.786, 21.346], [8.329, 0.036, 23.354], [1.905, -0.065, 19.049], [8.58, 0.034, 17.246], [1.936, 8.79, 22.936], [0.751, 5.46, 19.277], [3.08, 3.544, 23.356], [5.708, 5.17, 14.72], [7.208, 0.092, 15.609], [8.329, 3.534, 23.353], [4.519, 3.544, 21.829], [8.334, 7.038, 23.36], [7.182, 1.785, 22.93], [3.54, 3.394, 17.97], [9.076, 7.216, 15.808], [9.278, 3.61, 12.92], [1.934, 1.792, 22.931], [3.359, 6.984, 18.048], [0.638, 3.542, 23.305], [8.656, 8.785, 21.543], [0.751, 8.812, 19.183], [4.616, 3.574, 19.644], [9.773, 7.037, 21.835], [9.769, 3.537, 21.83], [0.685, 8.781, 21.352], [7.184, 5.286, 22.932], [10.01, -0.042, 19.811], [6.045, 8.838, 19.194], [3.086, 7.044, 23.362], [0.603, 1.568, 19.239], [7.249, 7.148, 19.437], [7.134, 2.041, 17.263], [4.909, -0.007, 19.755], [5.932, 8.784, 21.348], [5.892, 7.038, 23.306], [5.858, 9.082, 15.859], [7.199, 3.54, 19.395], [5.888, 3.54, 23.304], [1.934, 5.292, 22.935], [10.201, 5.571, 17.587], [0.681, 1.786, 21.348], [9.745, 1.572, 17.774], [8.68, 7.109, 17.781], [5.932, 5.287, 21.347], [4.716, 7.03, 19.612], [0.682, 5.286, 21.35], [-0.17, 3.574, 19.587], [2.012, 2.23, 17.934], [3.08, 0.043, 23.354], [8.653, 1.785, 21.54], [4.628, 0.134, 15.561], [0.642, 7.037, 23.311], [0.638, 0.042, 23.305], [4.63, 8.668, 17.526], [6.261, 5.354, 19.201], [6.523, 2.27, 14.157], [9.77, 0.036, 21.83], [9.79, 8.981, 17.738], [6.807, 3.586, 12.482], [4.256, 3.478, 15.998], [8.858, 3.679, 15.505], [8.761, 3.624, 17.696], [0.758, 6.715, 15.867], [0.635, 2.57, 14.61], [4.651, 1.643, 17.755], [4.346, 6.598, 13.431], [2.977, -0.043, 17.144], [5.869, 7.874, 14.408], [2.38, 5.079, 18.118], [1.895, 0.259, 15.268], [7.606, 6.386, 14.498], [10.318, 5.567, 12.21], [7.5, 5.454, 17.573], [7.2, 8.613, 17.322], [8.232, 0.953, 13.744]]}, "run_times": ["melt and quench of 2 cells with the learned potential PET-MAD, 64 runs (162 atoms): 2,284 to 5,014 s each on 4 vCPUs (AMD EPYC, Intel Xeon).", "r²SCAN relaxation, 128 runs (162 atoms): 101 to 951 s each on 16 vCPUs (AMD EPYC, Intel Xeon).", "HSE06 single point, 4 runs (162 atoms): 421 to 576 s each on 16 vCPUs (AMD EPYC)."]}